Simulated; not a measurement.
{"material": "amorphous SiO₂/largely crystalline HfO₂ with an oxide layer of 50% Ca and 50% La, at 3.6×10¹⁴ cations/cm²", "family": "thinner and thicker dipole layers between amorphous silica and largely crystalline hafnia", "design": {"dopant": "Ca", "codopant": "La", "share": 50, "cations": 4}, "added_cations_1e14_per_cm2": {"Ca": 1.81, "La": 1.81}, "method": "Learned potentials made this structure. NEP89 quenched the two films, and PET-MAD relaxed them, and then, with every mass set to 25 u, melted the middle of the stack at 5000 K, held it at 3200 K for 4.5 ps, cooled it to 1400 K in 9 ps and then to 100 K, and relaxed it. r²SCAN at 500 eV (PAW, Γ point, dipole correction) then relaxed it for up to 12 steps, towards 0.12 eV/Å. Atoms tagged 0 stayed where the potentials put them, and those tagged 2 moved as one body. The undoped stacks' and crystalline oxides' values were calculated beforehand in the DFT code, with the same PAW files. A threshold shift is the vacuum step of a blank, which is the same stack with a layer of HfO₂, less this stack's. The blank's layer has as many cations as this one. What HSE06 adds to the blank is taken from a blank with eight. No cell was tested for whether bonds still join the silica to the hafnia.", "check_against_measurements": "At this dose the method failed its check. With La, Al and Y, mean shifts from the blank were 0.165 V off, where predicting no shift gives 0.166, though the three came out in the measured order. From the stack with no layer, which wasn't the check's zero, they were 0.05 V off. The measured values were interpolated or scaled from other doses, and the other elements and quantities are unchecked at this one. No measured shift was compared for Ca. Measured with La alone, in other stacks: −55 mV for each 10¹⁴/cm² (Suarez-Segovia et al., IEEE Electron Device Letters), and −0.35 V from a cap of unknown dose (Sato et al., VLSI Symposium 2008).", "limits": "There is no silicon channel, gate metal or fixed charge, and the layer was put at the interface by hand. The potentials have no explicit long-range electrostatics. PET-MAD's energies favour large dipoles more than r²SCAN's do, so it probably exaggerates differences between layers. The slab's free faces can set its gap. The melt's height is fixed by an assumed volume for each oxide, which the added thickness mostly repeats.", "note": "This is one small glass. Its step scatters from glass to glass by 0.6 to 1.2 V, depending on the layer, so only the mean of many is a prediction. A state's shares are as the DFT code divides it among the atoms, and another division would give other shares.", "zero_of_the_shifts": "The blank only adds HfO₂ to HfO₂, which should shift nothing, yet its vacuum step lies 0.21 ± 0.05 V from that of the stack with no layer, for an unknown cause. So the zero of these shifts is unsure by about that much, and those from the blank were mostly more negative than the measured ones.", "threshold_shift_of_all_cells_V": {"mean": -0.35, "standard_error": 0.078, "cells": 127, "mean_from_the_stack_with_no_layer": -0.136}, "r2SCAN": {"vacuum_step_hafnia_less_silica_eV": -0.398, "slab_gap_eV": 3.91, "highest_filled_state_shares": {"O": 0.96, "Si": 0.0, "Hf": 0.04, "La": 0.0, "Ca": 0.0}, "lowest_empty_state_shares": {"O": 0.5, "Si": 0.03, "Hf": 0.41, "La": 0.04, "Ca": 0.02}, "threshold_shift_V": -1.44, "largest_force_left_eV_per_angstrom": 0.087, "dopants": {"Ca": {"effective_coordination_number": 5.12, "oxygen_bond_angstrom": 2.389, "share_of_its_oxygens_on_Si": 0.36, "share_of_its_oxygens_on_Hf": 0.64}, "La": {"effective_coordination_number": 5.15, "oxygen_bond_angstrom": 2.415, "share_of_its_oxygens_on_Si": 0.5, "share_of_its_oxygens_on_Hf": 0.71}}, "Si_O_Si_bridges": 44, "oxygens_on_one_Si": 8, "O_O_bonds": 0}, "structure_from_the_learned_potentials": {"cell_angstrom": [10.5, 10.5, 28.0], "elements": "O Si Si O O Si Si O O Si O O O O O O Si Si O O O O O Si O O O O O Si O O Si Si Si O O O O O Si O Si O O Si O Si O O O O O O Si Si Si O Si O Si O O O O O Si Si Si O O O O O O O Hf O O Hf Hf O Hf O Hf O O Hf O O O Hf O O Hf O Hf O O Hf O O O O Hf O O O Hf Hf O O O Hf O Hf O Hf O O O Hf O Hf O Hf O O O Hf O O Hf O O Hf O Hf O O O Hf O O O O O O La Ca La Ca O", "tags": "011101101001001000001100111100000101100011010011010001100011010011011000122121121211212112122221111211222212211222212111211221121211122122112122111111111", "positions_angstrom": [[3.617, 1.126, 7.532], [9.665, 1.934, 12.084], [6.986, 0.635, 11.407], [7.521, 0.7, 9.899], [2.63, 7.328, 5.705], [6.662, 4.818, 11.104], [3.86, 1.419, 11.359], [6.095, 4.151, 5.942], [7.041, 7.203, 13.163], [1.507, 3.139, 6.328], [9.418, 0.23, 6.159], [1.917, 7.989, 10.206], [2.141, 4.634, 6.089], [0.182, 6.115, 6.151], [6.203, 3.388, 10.369], [10.441, 2.784, 5.996], [6.279, 2.517, 6.133], [1.749, 6.162, 6.481], [7.219, 9.412, 7.011], [8.988, 1.961, 8.082], [3.061, 0.195, 12.051], [10.32, 0.94, 13.208], [2.459, 2.173, 5.431], [8.832, 9.543, 7.112], [6.191, 4.364, 12.616], [2.384, 5.81, 12.178], [4.489, 8.426, 11.289], [4.178, 9.333, 13.872], [9.32, 8.074, 6.716], [2.61, 7.685, 8.801], [4.846, 8.746, 6.472], [6.202, 2.205, 7.731], [6.778, 5.261, 6.933], [7.998, 8.311, 12.436], [9.443, 6.507, 7.087], [9.94, 1.396, 10.542], [5.402, 0.947, 11.254], [1.699, 2.822, 7.923], [9.465, 6.393, 8.719], [7.808, 2.2, 5.681], [1.603, 7.049, 11.53], [5.827, 6.169, 10.737], [3.26, 8.761, 6.249], [0.089, 6.513, 11.207], [5.09, 1.649, 5.416], [9.194, 1.832, 6.457], [2.997, 1.613, 10.014], [3.504, 9.171, 12.407], [9.324, 9.931, 8.61], [8.229, 5.193, 10.828], [3.969, 6.852, 9.115], [2.619, 8.9, 7.726], [6.53, 4.688, 8.432], [7.415, 4.599, 15.574], [4.945, 3.458, 13.226], [3.077, 2.262, 8.559], [6.088, 8.315, 7.378], [6.265, 6.781, 6.888], [9.19, 6.463, 10.364], [10.127, 3.384, 12.535], [3.602, 1.123, 5.901], [3.78, 2.845, 12.16], [8.343, 5.433, 6.588], [1.749, 6.509, 8.089], [8.416, 7.794, 10.93], [5.526, 2.038, 13.805], [5.746, 3.326, 8.81], [9.011, 0.884, 9.298], [5.118, 7.463, 10.099], [5.972, 8.356, 9.011], [3.092, 10.142, 5.398], [4.138, 3.494, 8.659], [7.173, 9.716, 12.163], [0.205, 7.806, 20.578], [0.254, 9.557, 22.533], [6.051, 9.669, 18.6], [1.62, 9.555, 21.058], [5.778, 1.848, 16.32], [3.864, 2.22, 18.331], [6.868, 2.548, 21.077], [7.241, 6.5, 15.009], [5.457, 0.803, 20.588], [4.34, 0.287, 18.808], [2.782, 4.294, 17.011], [9.46, 4.3, 22.169], [2.167, 8.222, 12.627], [8.312, 9.553, 22.598], [2.033, 2.398, 17.101], [9.279, 6.331, 15.049], [7.98, 4.298, 20.79], [8.606, 2.771, 16.629], [6.868, 6.05, 21.076], [3.055, 9.553, 22.592], [8.314, 6.053, 22.598], [1.619, 2.554, 21.055], [1.329, 2.695, 18.881], [2.048, 9.082, 17.109], [2.775, 1.438, 15.065], [1.199, 5.413, 15.186], [6.872, 9.55, 21.072], [7.899, 8.054, 16.308], [0.41, 7.844, 17.179], [5.498, 2.549, 22.549], [5.453, 4.298, 20.59], [1.618, 6.055, 21.058], [2.734, 7.806, 20.774], [5.49, 7.2, 15.771], [7.983, 7.8, 20.785], [9.458, 7.802, 22.168], [3.776, 4.373, 18.765], [5.435, 4.825, 17.885], [5.454, 7.794, 20.589], [8.313, 2.548, 22.602], [9.461, 0.802, 22.167], [5.499, 6.047, 22.549], [6.088, 8.858, 16.738], [0.203, 4.304, 20.577], [9.684, 4.377, 15.703], [4.081, 4.419, 14.168], [1.318, 0.496, 17.012], [0.256, 2.555, 22.534], [0.785, 0.641, 14.939], [7.164, 2.677, 18.971], [4.202, 4.303, 22.17], [5.498, 9.551, 22.539], [4.593, 0.63, 15.014], [10.191, 4.88, 17.483], [2.737, 0.803, 20.772], [9.485, 10.389, 15.652], [4.202, 7.802, 22.17], [2.358, 5.875, 18.964], [2.733, 9.611, 18.944], [9.8, 8.365, 15.409], [2.733, 4.307, 20.774], [0.254, 6.053, 22.535], [1.428, 5.978, 17.168], [0.208, 0.808, 20.576], [4.203, 0.802, 22.169], [4.14, 10.011, 16.773], [6.42, 10.087, 15.261], [7.985, 0.801, 20.782], [6.635, 3.35, 17.213], [3.056, 2.554, 22.585], [3.056, 6.056, 22.59], [9.197, 8.599, 13.48], [7.975, 1.673, 12.278], [0.552, 2.73, 15.559], [1.26, 9.182, 15.091], [3.411, 6.654, 14.449], [9.545, 3.038, 18.859], [7.878, 1.306, 14.844], [1.705, 3.958, 13.309], [2.891, 7.324, 16.566]]}, "structure_after_r2SCAN": {"cell_angstrom": [10.5, 10.5, 28.0], "elements": "O Si Si O O Si Si O O Si O O O O O O Si Si O O O O O Si O O O O O Si O O Si Si Si O O O O O Si O Si O O Si O Si O O O O O O Si Si Si O Si O Si O O O O O Si Si Si O O O O O O O Hf O O Hf Hf O Hf O Hf O O Hf O O O Hf O O Hf O Hf O O Hf O O O O Hf O O O Hf Hf O O O Hf O Hf O Hf O O O Hf O Hf O Hf O O O Hf O O Hf O O Hf O Hf O O O Hf O O O O O O La Ca La Ca O", "tags": "011101101001001000001100111100000101100011010011010001100011010011011000122121121211212112122221111211222212211222212111211221121211122122112122111111111", "positions_angstrom": [[3.617, 1.126, 7.532], [9.533, 1.818, 12.149], [6.923, 0.525, 11.347], [7.501, 0.636, 9.86], [2.63, 7.328, 5.705], [6.647, 4.756, 11.115], [3.822, 1.294, 11.297], [6.095, 4.151, 5.942], [6.954, 7.054, 13.017], [1.507, 3.139, 6.328], [9.418, 0.23, 6.159], [1.849, 7.946, 10.172], [2.141, 4.634, 6.089], [0.182, 6.115, 6.151], [6.213, 3.335, 10.358], [10.441, 2.784, 5.996], [6.279, 2.517, 6.133], [1.749, 6.162, 6.481], [7.219, 9.412, 7.011], [8.988, 1.961, 8.082], [3.026, 0.064, 11.987], [10.179, 0.683, 13.12], [2.459, 2.173, 5.431], [8.832, 9.543, 7.112], [6.158, 4.273, 12.618], [2.34, 5.662, 12.023], [4.479, 8.353, 11.241], [4.132, 9.105, 13.79], [9.32, 8.074, 6.716], [2.61, 7.685, 8.801], [4.846, 8.746, 6.472], [6.202, 2.205, 7.731], [6.778, 5.261, 6.933], [7.916, 8.187, 12.364], [9.443, 6.507, 7.087], [9.869, 1.46, 10.563], [5.349, 0.816, 11.127], [1.699, 2.822, 7.923], [9.465, 6.393, 8.719], [7.808, 2.2, 5.681], [1.559, 6.938, 11.455], [5.807, 6.089, 10.696], [3.26, 8.761, 6.249], [0.032, 6.439, 11.192], [5.09, 1.649, 5.416], [9.194, 1.832, 6.457], [2.938, 1.549, 9.976], [3.462, 9.034, 12.337], [9.324, 9.931, 8.61], [8.217, 5.119, 10.824], [3.969, 6.852, 9.115], [2.619, 8.9, 7.726], [6.53, 4.688, 8.432], [7.336, 4.284, 15.407], [4.931, 3.28, 13.191], [3.077, 2.262, 8.559], [6.088, 8.315, 7.378], [6.265, 6.781, 6.888], [9.147, 6.407, 10.341], [9.925, 3.214, 12.84], [3.602, 1.123, 5.901], [3.784, 2.724, 12.076], [8.343, 5.433, 6.588], [1.749, 6.509, 8.089], [8.345, 7.733, 10.841], [5.472, 1.84, 13.734], [5.746, 3.326, 8.81], [8.994, 0.883, 9.3], [5.141, 7.414, 10.076], [5.972, 8.356, 9.011], [3.092, 10.142, 5.398], [4.138, 3.494, 8.659], [7.107, 9.613, 12.116], [0.036, 7.346, 20.39], [0.085, 9.097, 22.345], [5.934, 9.246, 18.466], [1.451, 9.096, 20.87], [5.633, 1.496, 16.262], [3.706, 1.828, 18.244], [6.7, 2.089, 20.889], [7.163, 6.164, 14.802], [5.288, 0.344, 20.4], [4.206, -0.119, 18.639], [2.675, 3.872, 16.856], [9.291, 3.84, 21.981], [2.132, 8.084, 12.545], [8.143, 9.093, 22.411], [1.888, 2.009, 16.961], [9.198, 5.999, 14.77], [7.811, 3.839, 20.602], [8.486, 2.4, 16.382], [6.7, 5.59, 20.888], [2.886, 9.094, 22.405], [8.145, 5.593, 22.41], [1.45, 2.095, 20.868], [1.122, 2.242, 18.703], [1.969, 8.649, 16.972], [2.699, 1.092, 14.899], [1.104, 5.019, 14.982], [6.703, 9.091, 20.884], [7.813, 7.665, 16.135], [0.328, 7.422, 17.024], [5.33, 2.089, 22.361], [5.284, 3.838, 20.402], [1.449, 5.596, 20.87], [2.566, 7.346, 20.586], [5.412, 6.855, 15.569], [7.814, 7.341, 20.597], [9.29, 7.342, 21.98], [3.681, 3.965, 18.616], [5.332, 4.456, 17.734], [5.285, 7.334, 20.402], [8.144, 2.089, 22.414], [9.292, 0.342, 21.979], [5.33, 5.587, 22.361], [5.997, 8.472, 16.602], [0.034, 3.844, 20.389], [9.597, 3.989, 15.372], [4.021, 4.222, 14.102], [1.318, 0.065, 16.824], [0.087, 2.095, 22.346], [0.752, 0.235, 14.79], [7.046, 2.286, 18.763], [4.033, 3.843, 21.983], [5.329, 9.091, 22.352], [4.538, 0.372, 14.943], [10.064, 4.499, 17.188], [2.568, 0.343, 20.584], [9.49, 9.999, 15.588], [4.033, 7.342, 21.983], [2.216, 5.433, 18.792], [2.642, 9.15, 18.789], [9.734, 7.964, 15.296], [2.564, 3.848, 20.587], [0.086, 5.593, 22.347], [1.33, 5.528, 16.976], [0.039, 0.349, 20.389], [4.034, 0.342, 21.981], [4.053, 9.623, 16.619], [6.335, 9.742, 15.169], [7.816, 0.341, 20.594], [6.55, 3.019, 17.029], [2.887, 2.094, 22.397], [2.887, 5.596, 22.402], [9.128, 8.424, 13.384], [7.861, 1.568, 12.249], [0.45, 2.292, 15.458], [1.197, 8.752, 14.932], [3.377, 6.483, 14.296], [9.398, 2.721, 18.63], [7.875, 0.846, 14.746], [1.72, 3.755, 13.193], [2.81, 6.899, 16.421]]}, "run_times": ["melt and quench of 2 cells with the learned potential PET-MAD, 64 runs (153 atoms): 2,078 to 5,791 s each on 4 vCPUs (AMD EPYC, Intel Xeon).", "r²SCAN relaxation, 127 runs (153 atoms): 92 to 796 s each on 16 vCPUs (AMD EPYC, Intel Xeon).", "HSE06 single point, 4 runs (153 atoms): 467 to 1,190 s each on 16 vCPUs (AMD EPYC, Intel Xeon)."]}